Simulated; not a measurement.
{"formula": "Mn3Ir", "space_group": "P6_3/mmc", "property": "optical response and colour of a metal", "method": {"name": "r²SCAN", "program": "dft", "known_error": "In our tests on 21 metals, its reflectance near 633 nm missed the measured one by 4 percentage points in the median, but by 19 to 28 in copper, TiN and AuAl₂, and in an earlier test by 38 in VN."}, "notes": ["The spectrum is that of independent particles, without local fields or spin–orbit coupling. The free electrons' damping isn't calculated, but taken as 0.1 eV. The transitions between bands are smeared by 0.1 eV, and their lifetimes, which would smooth peaks and dips, are left out.", "A reflectance is a flat surface's at normal incidence, and the colour is that of its mirror reflection in daylight. They and ε are means over polarisations. The film is free-standing and has that mean ε, and the sunlight is AM1.5G. The sphere is far smaller than the wavelength, and a value for a range is a mean over photon energy.", "These are the figures of the magnetic order that is given, and can change much with that order. The plasma energy and colour can be far off if the moments are false. Its magnetic order, with its orbitals, has less symmetry than the structure, and so adds to any difference between polarisations. Domains, or warmth, would average that part out.", "The lowest plasmon is taken as the first energy at which ε₁ rises through zero with an ε₂ under 2, or under 5 if that zero is sharp.", "The remaining notes are on the crystal's structure and ground state.", "r²SCAN can give a metal moments that are too large, or that the real one lacks, and can choose the wrong order.", "r²SCAN's large moments on Mn made several metals' volumes over 5% too large in our tests."], "caution": "The crystal's structure or ground state is in some doubt; see the notes after the results.", "structure": {"cell": {"a": 5.433, "c": 4.42}, "sites": [["Mn", "6h", 0.8305, 0.661, 0.25], ["Ir", "2c", "1/3", "2/3", 0.25]], "relaxed_in": "r²SCAN", "starting_structure": "a calculated one from the Materials Project"}, "values": {"unscreened_plasma_energy_of_free_electrons_eV": 3.71, "polarisation_of_plasmon_and_onset": "along c", "lowest_plasmon_eV": null, "interband_onset_eV": null, "reflectance_percent": {"450 nm": 54, "550 nm": 55, "633 nm": 55, "650 nm": 55}, "permittivity_at_633_nm": {"ε1": 3.1, "ε2": 24}, "interband_ε2": {"0.5 eV": 40, "0.75 eV": 46, "1 eV": 40, "1.25 eV": 32, "1.5 eV": 30, "2 eV": 24, "3 eV": 19, "5 eV": 9.2}, "colour_CIELAB": {"L*": 79, "a*": 0, "b*": 0, "C*": 0}, "sunlight_absorbed_by_an_opaque_piece_percent": 41, "daylight_through_a_10_nm_film_percent": 19, "width_of_hyperbolic_range_eV": null, "absorption_of_a_small_sphere_in_water_um2_per_um3": {"400 to 700 nm": 12, "700 to 1350 nm": 4.4}, "mean_interband_ε2_from_800_to_2500_nm": 38}, "ground_state": {"method": "r²SCAN", "program": "dft", "energy_above_hull_meV_per_atom": 28, "magnetic_order": "ferrimagnetic"}, "notes_on_the_results": {"notes": ["The free electrons' plasma energy is 3.71 eV (3.1 across c and 4.7 along c). The plasmon is given for light polarised along c, where the crystal conducts best. That polarisation's ε₁ first rises through zero at 1.84 eV, but with an ε₂ of 21 that is too damped to count as a plasmon. That polarisation has no plasmon up to 24 eV.", "For light polarised along c, the ε₂ of the transitions between bands is already over 1 at 0.3 eV, the lowest energy that is looked at, so no onset is given.", "The absorption of a small sphere of it in water has no strong, clear peak between 0.5 and 5 eV, but rises to 58 μm² per μm³ by 5 eV. The sphere's plasmon needs ε₁ near −3.5 and a small ε₂.", "From 0.44 eV to 1.83 eV, ε₁ is negative for one polarisation and positive for another, and that is the widest of several such stretches. But to count as hyperbolic it has to be larger in size than ε₂ in both, and no such range is 0.05 eV wide. Within that stretch it comes nearest at 0.68 eV, where ε is 19 + 48i across c and −20 + 50i along c.", "The order of its spins splits polarisations that the structure makes alike, so its contrast between polarisations and any hyperbolic range may owe something to that order, and aren't given as values.", "The remaining notes are on the crystal's structure and ground state.", "The crystal lies 28 meV per atom above another structure of this formula, one built by analogy with a form of Re₃Ir, in space group Pm-3m.", "A non-collinear magnetic order, of which none was calculated, is likely to be lower.", "In its magnetic order, a distortion strains the crystal by up to 1.0% and shifts atoms by up to 0.06 Å, which is averaged out in the structure that is given."]}, "run_times": {"this_property": ["r²SCAN single point with independent-particle optics (8 atoms, 768 k-points, 76 empty bands, spin-polarised): 39 min on 16 vCPUs (AMD EPYC)."]}}